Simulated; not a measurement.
{"formula": "NdIrSi3", "space_group": "I4mm", "property": "optical response and colour of a metal", "method": {"name": "r²SCAN", "program": "our DFT code", "known_error": "In our tests on 21 metals, its reflectance near 633 nm missed the measured one by 4 percentage points in the median, but by 19 to 28 in copper, TiN and AuAl₂, and in an earlier test by 38 in VN."}, "notes": ["The spectrum is that of independent particles, without local fields or spin–orbit coupling. The free electrons' damping isn't calculated, but taken as 0.1 eV. The transitions between bands are smeared by 0.1 eV, and their lifetimes, which would smooth peaks and dips, are left out.", "A reflectance is a flat surface's at normal incidence, and the colour is that of its mirror reflection in daylight. They and ε are means over polarisations. The film is free-standing and has that mean ε, and the sunlight is AM1.5G. The sphere is far smaller than the wavelength, and a value for a range is a mean over photon energy.", "The 4f electrons of Nd are held in the core, so every transition from or to them is missing.", "The lowest plasmon is taken as the first energy at which ε₁ rises through zero with an ε₂ under 2, or under 5 if that zero is sharp. The strongest peak of energy loss can lie far higher. Over 8 eV ε₁ often grazes zero, so the plasmon can be many eV wide, and another zero could have counted. Its energy hasn't been tested against measurement.", "The remaining notes are on the crystal's structure and ground state.", "Nd is calculated as trivalent, with its 4f electrons held in the core, so their moment and levels are left out. Its PAW file is pslibrary's, regenerated with an added f projector that was set by agreement with VASP.", "The ground state's values with spin–orbit coupling are our DFT code's without it, plus the changes that VASP finds in r²SCAN, since our DFT code can't add it with our PAW files that hold 4f electrons in the core."], "structure": {"cell": {"a": 4.246, "c": 9.818}, "sites": [["Nd", "2a", 0, 0, 0], ["Ir", "2a", 0, 0, 0.3445], ["Si", "2a", 0, 0, 0.5848], ["Si", "4b", 0, 0.5, 0.2357]], "relaxed_in": "r²SCAN", "starting_structure": "a calculated one from the Materials Project"}, "values": {"unscreened_plasma_energy_of_free_electrons_eV": 4.11, "least_unscreened_plasma_energy_over_polarisations_eV": 3.93, "polarisation_of_plasmon_and_onset": "none, as they are those of the mean ε", "lowest_plasmon_eV": 17.39, "interband_onset_eV": null, "reflectance_percent": {"450 nm": 51, "550 nm": 53, "633 nm": 55, "650 nm": 56}, "permittivity_at_633_nm": {"ε1": 1.4, "ε2": 25}, "interband_ε2": {"0.5 eV": 29, "0.75 eV": 29, "1 eV": 32, "1.25 eV": 22, "1.5 eV": 27, "2 eV": 24, "3 eV": 19, "5 eV": 8.7}, "colour_CIELAB": {"L*": 78, "a*": 1, "b*": 2, "C*": 2}, "sunlight_absorbed_by_an_opaque_piece_percent": 44, "daylight_through_a_10_nm_film_percent": 21, "width_of_hyperbolic_range_eV": 0.0, "absorption_of_a_small_sphere_in_water_um2_per_um3": {"400 to 700 nm": 12, "700 to 1350 nm": 4.7}, "mean_interband_ε2_from_800_to_2500_nm": 27}, "ground_state": {"method": "r²SCAN", "program": "our DFT code", "energy_above_hull_meV_per_atom": 0, "magnetic_order_without_4f_moments": "none"}, "notes_on_the_results": {"notes": ["The free electrons' plasma energy is 4.11 eV (4.2 across c and 3.9 along c). The mean ε₁ first rises through zero at 0.70 eV, but with an ε₂ of 32 that is too damped to count as a plasmon. The lowest zero that is sharp, or has little loss, is the plasmon at 17.39 eV.", "Up to 8 eV, the mean ε₂ of the transitions between bands has local peaks of 34 at 0.9 eV and 32 at 1.7 eV. It is already over 1 at 0.3 eV, the lowest energy that is looked at, so no onset is given. A clear window, in which it stays under 1 just above the plasmon, is looked for only where the plasmon lies under 5 eV.", "At 633 nm, by axis, ε is −2.5 + 29i across c and 9.2 + 16i along c. Depending on the polarisation, it reflects 61% across c and 44% along c, a contrast of 17 points.", "The absorption of a small sphere of it in water has no strong, clear peak between 0.5 and 5 eV, but rises to 53 μm² per μm³ by 5 eV. The sphere's plasmon needs ε₁ near −3.5 and a small ε₂.", "From 2.86 eV to 3.83 eV, ε₁ is negative for one polarisation and positive for another, and that is the widest of several such stretches. But to count as hyperbolic it has to be larger in size than ε₂ in both, and no such range is 0.05 eV wide. Within that stretch it comes nearest at 3.08 eV, where ε is −3.3 + 17i across c and 4.7 + 18i along c."]}, "run_times": {"this_property": ["Our DFT code, r²SCAN single point with independent-particle optics (5 atoms, 600 k-points, 37 empty bands): 2.9 min on 4 vCPUs (AMD EPYC)."]}}